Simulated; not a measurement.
{"material": "amorphous SiO₂/largely crystalline HfO₂ with an oxide layer of 75% Pb and 25% Ta", "family": "dipole layers between amorphous silica and largely crystalline hafnia", "design": {"dopant": "Pb", "codopant": "Ta", "share": 25}, "added_cations_1e14_per_cm2": {"Pb": 5.44, "Ta": 1.81}, "method": "Learned potentials made this structure. NEP89 quenched the two films, and PET-MAD relaxed them, and then, with every mass set to 25 u, melted the middle of the stack at 5000 K, held it at 3200 K for 4.5 ps, cooled it to 1400 K in 9 ps and then to 100 K, and relaxed it. r²SCAN at 500 eV (PAW, Γ point, dipole correction) then relaxed it for up to 12 steps, towards 0.12 eV/Å. Atoms tagged 0 stayed where the potentials put them, and those tagged 2 moved as one body. The undoped stacks' and crystalline oxides' values were calculated beforehand in the DFT code, with the same PAW files. A threshold shift is the vacuum step of a blank, which is the same stack with a layer of HfO₂, less this stack's.", "check_against_measurements": "This method missed its check: for six elements, differences between mean shifts were 0.32 V off, where 0.25 was allowed and predicting no change gives 0.44. That supports a large change's direction, and not its size. The other quantities are unchecked. No measured shift was compared for Pb.", "limits": "There is no silicon channel, gate metal or fixed charge, and the layer was put at the interface by hand. The potentials have no explicit long-range electrostatics. PET-MAD's energies favour large dipoles more than r²SCAN's do, so it probably exaggerates differences between layers. The slab's free faces can set its gap. The melt's height is fixed by an assumed volume for each oxide, which the added thickness mostly repeats.", "note": "This is one small glass. Its step scatters from glass to glass by 0.6 to 1.2 V, depending on the layer, so only the mean of many is a prediction. A state's shares are as the DFT code divides it among the atoms, and another division would give other shares.", "zero_of_the_shifts": "The blank only adds HfO₂ to HfO₂, which should shift nothing, yet its vacuum step lies 0.26 ± 0.05 V from that of the stack with no layer, for an unknown cause. So the zero of these shifts is unsure by about that much, and those from the blank were mostly more negative than the measured ones.", "threshold_shift_of_all_cells_V": {"mean": -0.718, "standard_error": 0.073, "cells": 128, "mean_from_the_stack_with_no_layer": -0.453}, "r2SCAN": {"vacuum_step_hafnia_less_silica_eV": -1.122, "slab_gap_eV": 3.848, "highest_filled_state_shares": {"O": 0.73, "Si": 0.01, "Hf": 0.02, "Pb": 0.23, "Ta": 0.0}, "lowest_empty_state_shares": {"O": 0.38, "Si": 0.01, "Hf": 0.04, "Pb": 0.53, "Ta": 0.05}, "threshold_shift_V": -0.397, "largest_force_left_eV_per_angstrom": 0.078, "dopants": {"Pb": {"effective_coordination_number": 3.48, "oxygen_bond_angstrom": 2.326, "share_of_its_oxygens_on_Si": 0.4, "share_of_its_oxygens_on_Hf": 0.55}, "Ta": {"effective_coordination_number": 4.44, "oxygen_bond_angstrom": 1.913, "share_of_its_oxygens_on_Si": 0.3, "share_of_its_oxygens_on_Hf": 0.5}}, "Si_O_Si_bridges": 43, "oxygens_on_one_Si": 10, "O_O_bonds": 0}, "structure_from_the_learned_potentials": {"cell_angstrom": [10.5, 10.5, 30.0], "elements": "O Si O Si O O O Si O O Si Si O O Si Si O Si O Si O O O O O O Si O O Si Si O Si O O O O O O O O O Si O Si Si Si Si O O O O O O O O Si Si O O O O Si Si O O Si O O O O Si O O Hf O Hf O O O O O O O Hf Hf O Hf O O O O O O O O O O O Hf O Hf O O O Hf Hf O Hf O Hf O O O O Hf O O O O O Hf Hf Hf O Hf O Hf O O O O O Hf Hf O Hf Hf Hf O Hf O Hf O Pb O Pb O O O O O O O Pb Pb O O Pb Ta O Ta Pb", "tags": "1001101011100111000101100011100111001000000110010111100010001011001111101211211111111112221221112222222121112221222121212221111122212112222111221111111111111111111", "positions_angstrom": [[7.545, 0.049, 10.525], [8.084, 5.656, 6.702], [2.458, 1.23, 7.898], [1.514, 2.188, 11.199], [3.973, 6.189, 10.061], [4.621, 7.228, 5.607], [2.256, 2.996, 10.001], [8.967, 0.831, 7.287], [3.935, 7.191, 12.614], [6.305, 8.281, 10.834], [3.15, 3.402, 13.267], [7.81, 8.662, 6.904], [7.625, 8.585, 8.537], [8.301, 6.648, 10.636], [4.284, 5.974, 11.656], [6.772, 9.363, 9.697], [8.011, 5.58, 8.331], [2.859, 3.557, 5.869], [8.404, 7.239, 6.375], [8.999, 6.223, 13.355], [5.014, 1.647, 7.345], [10.208, 7.129, 12.774], [0.253, 2.959, 11.857], [6.356, 9.006, 6.272], [0.539, 3.223, 8.067], [4.599, 8.04, 8.071], [6.949, 1.476, 11.126], [9.392, 4.334, 10.122], [5.917, 5.742, 11.597], [5.016, 5.669, 6.021], [3.93, 6.607, 8.497], [7.615, 7.053, 13.026], [1.229, 7.393, 9.314], [3.595, 4.6, 12.28], [9.648, 1.973, 6.338], [4.716, 5.544, 7.599], [1.072, 0.779, 10.563], [10.43, 6.488, 9.055], [6.643, 5.344, 5.937], [5.637, 10.237, 8.86], [2.336, 6.854, 8.255], [2.965, 3.714, 7.481], [6.07, 1.26, 8.492], [8.216, 2.433, 11.515], [6.987, 6.948, 11.521], [10.417, 3.417, 6.548], [4.815, 8.59, 6.541], [0.543, 8.242, 11.948], [9.85, 0.458, 8.581], [10.067, 9.295, 11.106], [5.981, 0.832, 15.485], [2.607, 2.133, 12.393], [1.485, 7.347, 10.924], [3.967, 4.629, 5.274], [7.546, 1.38, 7.845], [0.984, 8.976, 9.146], [3.48, 9.889, 16.519], [3.644, 0.997, 6.756], [3.87, 9.921, 6.326], [9.304, 4.615, 6.317], [6.055, 1.28, 12.422], [1.226, 3.705, 5.566], [9.058, 5.785, 9.518], [9.304, 3.616, 11.547], [8.76, 9.914, 6.499], [3.258, 1.998, 5.51], [0.139, 10.174, 9.806], [3.205, 7.688, 19.07], [6.104, 2.125, 9.864], [8.974, 4.709, 12.7], [2.094, 3.69, 14.518], [2.073, 2.758, 8.433], [9.237, 5.986, 14.911], [3.229, 9.117, 22.904], [8.451, 8.994, 19.371], [2.066, 9.281, 17.143], [1.477, 8.003, 23.189], [1.484, 7.761, 20.973], [10.208, 7.857, 19.019], [3.271, 10.162, 19.215], [10.13, 8.914, 15.77], [10.412, 2.498, 19.036], [8.378, 2.459, 20.963], [1.486, 2.505, 21.075], [3.178, 1.069, 20.635], [3.088, 6.418, 20.602], [4.974, 10.398, 20.951], [10.228, 0.09, 24.292], [8.476, 4.188, 24.718], [4.975, 4.187, 24.726], [6.076, 4.887, 19.687], [8.479, 1.382, 24.667], [1.479, 9.442, 24.716], [3.119, 2.34, 19.081], [6.335, 2.004, 18.674], [1.424, 5.205, 20.893], [10.226, 9.118, 22.903], [8.476, 9.44, 24.718], [4.976, 6.63, 24.668], [3.228, 5.337, 24.294], [10.224, 1.34, 22.708], [3.229, 0.087, 24.295], [1.474, 6.631, 24.661], [8.578, 10.488, 20.689], [1.473, 1.383, 24.665], [10.224, 1.233, 20.557], [10.279, 6.354, 20.48], [4.896, 9.577, 17.331], [6.727, 0.088, 24.294], [3.23, 3.868, 22.903], [8.475, 2.752, 23.192], [8.572, 5.286, 20.602], [6.723, 3.868, 22.905], [3.229, 1.341, 22.712], [4.978, 9.438, 24.722], [1.512, 3.793, 19.33], [6.722, 6.591, 22.712], [1.812, 3.603, 17.103], [6.724, 9.119, 22.902], [1.34, 10.466, 20.696], [10.227, 6.59, 22.708], [8.476, 8.003, 23.192], [6.726, 5.336, 24.296], [1.555, 9.04, 19.206], [8.13, 9.439, 17.288], [6.877, 6.398, 20.628], [3.374, 4.876, 19.356], [4.923, 8.97, 19.43], [1.48, 4.189, 24.718], [3.228, 6.591, 22.711], [4.98, 1.381, 24.67], [6.656, 10.119, 19.198], [8.478, 6.629, 24.662], [4.862, 3.47, 19.08], [6.7, 0.464, 17.206], [10.228, 3.866, 22.903], [4.977, 8.001, 23.193], [1.479, 2.752, 23.191], [10.228, 5.337, 24.291], [10.312, 10.348, 18.609], [6.693, 1.128, 20.61], [4.961, 7.481, 21.008], [4.976, 2.75, 23.195], [6.726, 1.342, 22.71], [6.579, 2.446, 14.21], [5.001, 2.494, 20.983], [10.494, 3.404, 15.671], [8.531, 7.771, 21.065], [3.474, 9.23, 15.033], [1.495, 8.98, 13.023], [3.314, 1.035, 16.422], [0.556, 1.23, 15.842], [4.644, 3.602, 17.002], [8.509, 1.346, 16.668], [8.525, 3.811, 18.887], [1.611, 7.835, 15.052], [0.047, 5.16, 18.791], [6.822, 7.672, 19.096], [8.853, 7.184, 16.708], [9.932, 0.069, 16.726], [4.305, 2.912, 14.32], [3.242, 2.853, 16.105], [3.82, 9.404, 12.762]]}, "structure_after_r2SCAN": {"cell_angstrom": [10.5, 10.5, 30.0], "elements": "O Si O Si O O O Si O O Si Si O O Si Si O Si O Si O O O O O O Si O O Si Si O Si O O O O O O O O O Si O Si Si Si Si O O O O O O O O Si Si O O O O Si Si O O Si O O O O Si O O Hf O Hf O O O O O O O Hf Hf O Hf O O O O O O O O O O O Hf O Hf O O O Hf Hf O Hf O Hf O O O O Hf O O O O O Hf Hf Hf O Hf O Hf O O O O O Hf Hf O Hf Hf Hf O Hf O Hf O Pb O Pb O O O O O O O Pb Pb O O Pb Ta O Ta Pb", "tags": "1001101011100111000101100011100111001000000110010111100010001011001111101211211111111112221221112222222121112221222121212221111122212112222111221111111111111111111", "positions_angstrom": [[7.572, 0.065, 10.499], [8.084, 5.656, 6.702], [2.458, 1.23, 7.898], [1.534, 2.194, 11.196], [4.004, 6.235, 10.059], [4.621, 7.228, 5.607], [2.262, 3.008, 9.995], [8.967, 0.831, 7.287], [3.948, 7.273, 12.608], [6.334, 8.305, 10.85], [3.154, 3.478, 13.22], [7.81, 8.662, 6.904], [7.625, 8.585, 8.537], [8.304, 6.644, 10.637], [4.286, 6.046, 11.659], [6.784, 9.374, 9.696], [8.011, 5.58, 8.331], [2.859, 3.557, 5.869], [8.404, 7.239, 6.375], [9.044, 6.24, 13.355], [5.014, 1.647, 7.345], [10.242, 7.155, 12.771], [0.266, 2.952, 11.85], [6.356, 9.006, 6.272], [0.539, 3.223, 8.067], [4.599, 8.04, 8.071], [6.972, 1.483, 11.112], [9.415, 4.338, 10.112], [5.916, 5.782, 11.632], [5.016, 5.669, 6.021], [3.93, 6.607, 8.497], [7.655, 7.066, 13.032], [1.229, 7.394, 9.314], [3.55, 4.679, 12.227], [9.648, 1.973, 6.338], [4.716, 5.544, 7.599], [1.099, 0.782, 10.551], [10.43, 6.488, 9.055], [6.643, 5.344, 5.937], [5.637, 10.237, 8.86], [2.336, 6.854, 8.255], [2.965, 3.714, 7.481], [6.07, 1.26, 8.492], [8.227, 2.457, 11.499], [7.007, 6.966, 11.538], [10.417, 3.417, 6.548], [4.815, 8.59, 6.541], [0.569, 8.266, 11.941], [9.85, 0.458, 8.581], [10.076, 9.307, 11.103], [5.992, 0.993, 15.431], [2.645, 2.168, 12.377], [1.497, 7.354, 10.919], [3.967, 4.629, 5.274], [7.546, 1.38, 7.845], [0.984, 8.976, 9.146], [3.521, 10.032, 16.438], [3.644, 0.997, 6.756], [3.87, 9.921, 6.326], [9.304, 4.615, 6.317], [6.094, 1.271, 12.415], [1.226, 3.705, 5.566], [9.061, 5.786, 9.518], [9.328, 3.628, 11.54], [8.76, 9.914, 6.499], [3.258, 1.998, 5.51], [0.15, 10.182, 9.804], [3.245, 7.862, 18.987], [6.104, 2.125, 9.862], [9.019, 4.729, 12.69], [2.1, 3.777, 14.454], [2.073, 2.758, 8.433], [9.292, 6.014, 14.909], [3.26, 9.299, 22.811], [8.482, 9.168, 19.293], [2.113, 9.416, 17.06], [1.507, 8.185, 23.096], [1.52, 7.94, 20.88], [10.238, 8.032, 18.928], [3.304, 10.336, 19.138], [10.164, 8.987, 15.707], [10.448, 2.681, 18.94], [8.408, 2.646, 20.868], [1.525, 2.688, 20.978], [3.216, 1.25, 20.543], [3.123, 6.595, 20.51], [5.014, 10.576, 20.866], [10.258, 0.272, 24.199], [8.507, 4.37, 24.625], [5.006, 4.369, 24.632], [6.102, 5.062, 19.616], [8.509, 1.564, 24.574], [1.51, 9.624, 24.623], [3.165, 2.511, 18.984], [6.387, 2.18, 18.585], [1.456, 5.382, 20.802], [10.257, 9.3, 22.81], [8.506, 9.622, 24.625], [5.007, 6.812, 24.575], [3.259, 5.519, 24.201], [10.255, 1.522, 22.614], [3.26, 0.269, 24.202], [1.504, 6.813, 24.568], [8.626, 10.674, 20.588], [1.504, 1.565, 24.571], [10.267, 1.419, 20.464], [10.317, 6.53, 20.381], [4.929, 9.735, 17.262], [6.758, 0.27, 24.201], [3.26, 4.05, 22.81], [8.506, 2.934, 23.099], [8.61, 5.476, 20.491], [6.754, 4.051, 22.812], [3.259, 1.523, 22.619], [5.008, 9.62, 24.628], [1.553, 3.976, 19.231], [6.752, 6.773, 22.619], [1.846, 3.75, 17.023], [6.755, 9.301, 22.809], [1.369, 10.647, 20.604], [10.257, 6.772, 22.615], [8.506, 8.185, 23.099], [6.756, 5.518, 24.203], [1.593, 9.217, 19.124], [8.161, 9.576, 17.203], [6.907, 6.575, 20.54], [3.415, 5.051, 19.269], [4.959, 9.146, 19.351], [1.51, 4.371, 24.625], [3.259, 6.773, 22.617], [5.011, 1.563, 24.577], [6.698, 10.295, 19.125], [8.509, 6.811, 24.569], [4.898, 3.649, 18.982], [6.746, 0.627, 17.131], [10.259, 4.048, 22.81], [5.008, 8.182, 23.1], [1.509, 2.934, 23.098], [10.258, 5.519, 24.198], [10.362, 10.522, 18.504], [6.733, 1.311, 20.52], [4.993, 7.662, 20.923], [5.007, 2.932, 23.102], [6.756, 1.524, 22.617], [6.608, 2.557, 14.127], [5.034, 2.675, 20.888], [10.505, 3.494, 15.645], [8.552, 7.96, 20.974], [3.528, 9.341, 14.965], [1.523, 9.032, 12.992], [3.342, 1.169, 16.346], [0.586, 1.308, 15.729], [4.689, 3.764, 16.914], [8.549, 1.474, 16.569], [8.547, 3.986, 18.782], [1.665, 7.929, 15.038], [0.096, 5.354, 18.682], [6.845, 7.845, 19.007], [8.886, 7.276, 16.68], [9.961, 0.169, 16.624], [4.34, 3.042, 14.254], [3.286, 2.991, 16.035], [3.832, 9.492, 12.714]]}, "run_times": ["melt and quench of 2 cells with the learned potential PET-MAD, 64 runs (163 atoms): 2,686 to 6,185 s each on 4 vCPUs (AMD EPYC).", "r²SCAN relaxation, 128 runs (163 atoms): 104 to 767 s each on 16 vCPUs (AMD EPYC, Intel Xeon).", "HSE06 single point, 4 runs (163 atoms): 394 to 766 s each on 16 vCPUs (AMD EPYC, Intel Xeon)."]}